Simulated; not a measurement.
{"formula": "MnNbTe5", "space_group": "P2_1/m", "property": "one free layer's structure and bands, and the energy to peel it off the crystal", "method": {"name": "r²SCAN+rVV10", "program": "dft", "known_error": "Layers with moments or a Hubbard U are all but untested against measurement, and in our tests of r²SCAN+rVV10 on others its exfoliation energies lay within the wide scatter of measurements for three crystals and 35% under the one measurement for a fourth, and of gapless layers only graphene has been compared, whose work function it put 0.3 eV too low."}, "notes": ["The layer's values leave out spin–orbit coupling.", "The free layer keeps the order of spins that it has within the crystal, and no other was tried.", "r²SCAN can give a metal moments that the real one lacks, so the layer's may be false, and so may the bands that it has with them.", "The shortest contact between the crystal's layers is Te–Te.", "The layer was relaxed with about 14 Å of vacuum between its images, keeping its symmetry, and wasn't tested for distortions or unstable vibrations. Its cell is converged to about 0.3% by its stress, with any steps made between relaxations in fixed cells.", "The space group and the ground state are the bulk crystal's, as are the sizes of the errors in the later notes, though their warnings about the method hold for the layer too.", "The remaining notes are on the crystal's structure and ground state.", "A non-collinear magnetic order, of which none was calculated, may be lower.", "r²SCAN+rVV10 can give a metal moments that are too large, or that the real one lacks, and can choose the wrong order."], "caution": "Some of these results are doubtful; see the notes after them.", "structure": {"free_layer": {"layer_group_in_its_standard_setting": "p2_1/m11", "cell": {"a": 3.74, "b": 11.351, "gamma": 90.0}, "columns": ["element", "x", "y", "height_Å", "moment_within_its_sphere_μB"], "atoms": [["Mn", 0.75, 0.3663, -0.602, 3.85], ["Mn", 0.25, 0.6337, 0.602, 3.85], ["Nb", 0.25, 0.0424, -2.102, 0.08], ["Nb", 0.75, 0.9576, 2.102, 0.08], ["Te", 0.75, 0.091, -4.171, 0.02], ["Te", 0.75, 0.8657, -3.068, 0.02], ["Te", 0.25, 0.3046, -2.466, -0.13], ["Te", 0.75, 0.6037, -1.326, -0.12], ["Te", 0.75, 0.1227, -0.157, -0.03], ["Te", 0.25, 0.8773, 0.157, -0.03], ["Te", 0.25, 0.3963, 1.326, -0.12], ["Te", 0.75, 0.6954, 2.466, -0.13], ["Te", 0.25, 0.1343, 3.068, 0.02], ["Te", 0.25, 0.9091, 4.171, 0.02]], "relaxed_in": "r²SCAN+rVV10"}, "bulk_crystal": {"cell": {"a": 9.959, "b": 3.767, "c": 11.434, "beta": 114.51}, "sites": [["Mn", "2e", 0.0702, 0.25, 0.3907], ["Nb", "2e", 0.7668, 0.25, 0.8757], ["Te", "2e", 0.0204, 0.25, 0.1294], ["Te", "2e", 0.1416, 0.25, 0.6541], ["Te", "2e", 0.3266, 0.25, 0.9813], ["Te", "2e", 0.4642, 0.25, 0.2503], ["Te", "2e", 0.7264, 0.25, 0.6009]], "relaxed_in": "r²SCAN+rVV10", "starting_structure": "a guess, made by putting other elements into another crystal's structure, and relaxing or resizing it with learned potentials"}}, "values": {"exfoliation_energy_meV_per_Å2": 24.2, "exfoliation_energy_meV_per_atom": 74, "layer_band_gap_eV": 0.0, "layer_states_at_fermi_level_per_eV_per_atom": 0.26, "layer_band_overlap_eV": 0.38, "layer_work_function_eV": 4.46, "layer_magnetic_order": "ferromagnetic", "layer_net_moment_μB_per_formula_unit": 3.79, "layer_thickness_between_outermost_nuclei_Å": 8.34, "layer_strain_when_freed_percent": -0.7, "layer_spacing_in_the_crystal_Å": 9.06, "shortest_contact_between_layers_Å": 3.77}, "ground_state": {"method": "r²SCAN+rVV10", "program": "dft", "energy_above_hull_meV_per_atom": 12, "magnetic_order": "ferromagnetic", "kind_of_order_is_decided_in_this_method": false}, "notes_on_the_results": {"notes": ["The layer's bands overlap only slightly, and the method makes gaps too narrow, so the real layer may have one.", "The remaining notes are on the crystal's structure and ground state.", "The magnetic order is undecided, since the lowest states are too close to rank with confidence."]}, "run_times": {"this_property": ["r²SCAN+rVV10 single point, 5 runs (14 atoms, spin-polarised): from 42 s (75 k-points, cell with vacuum) to 1.9 min (600 k-points) on 16 vCPUs, summing to 6.1 min.", "r²SCAN+rVV10 relaxation in a fixed cell, 4 runs (14 atoms, 75 k-points, spin-polarised, cell with vacuum): from 61 s (5 steps) to 87 s (6 steps) on 16 vCPUs, summing to 4.8 min.", "r²SCAN+rVV10 single point with band energies, 3 runs (14 atoms, 75 k-points, spin-polarised, cell with vacuum): from 38 s (bands at 23 k-points) to 2.2 min (bands at 84 k-points) on 16 vCPUs, summing to 4.0 min.", "Together these used 4.0 vCPU-hours."]}}